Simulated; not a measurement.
{"formula": "TaNbNi", "space_group": "Ima2", "property": "Bader charges", "method": {"name": "r²SCAN, with Bader's analysis of the density", "program": "our DFT code", "known_error": "In our tests on over 100 crystals, our DFT code's and VASP's mean charges of an element differed by 0.01 e in the median, and by about 0.3 e at most, in perchlorates, where our DFT code's match a calculation with all the electrons."}, "notes": ["A Bader charge is not an oxidation state: in a salt it's usually smaller, and in an alloy it also counts how the atoms share the space.", "Our own script averages the atoms' charges, and gives any maximum of the density on a bond between two like atoms of a non-metal or metalloid to those atoms.", "Electrons between the atoms, as in an electride, count as an atom's unless the density has a maximum there.", "The values leave out spin–orbit coupling."], "values": {"mean_charges_e": {"Ta": 0.55, "Nb": 0.68, "Ni": -1.23}, "mean_basin_volumes_Å3": {"Ta": 16.8, "Nb": 15.5, "Ni": 14.3}}, "structure": {"cell": {"a": 4.85, "b": 6.2, "c": 6.193}, "sites": [["Ta", "4b", 0.25, 0.1595, 0], ["Nb", "4b", 0.25, 0.6578, 0.1829], ["Ni", "4a", 0, 0, 0.3408]], "relaxed_in": "r²SCAN", "starting_structure": "a calculated one from the Alexandria database"}, "ground_state": {"method": "r²SCAN", "program": "our DFT code", "energy_above_hull_meV_per_atom": 3, "magnetic_order": "none"}, "run_times": {"this_property": ["Our DFT code, r²SCAN single point with Bader charges (6 atoms, 10×10×10 k-mesh): 51 s on 4 vCPUs (AMD EPYC)."]}}